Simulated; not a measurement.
{"formula": "ZrSb", "space_group": "P2_13", "property": "surface energy and work function", "of": {"face": "(1 1 1)", "terminations": ["Zr, with 3 Sb at 0.90 Å beneath it as cut", "Sb, with 3 Zr at 1.07 Å beneath it as cut"]}, "method": {"name": "r²SCAN on a slab", "program": "dft", "known_error": "In our r²SCAN tests, work functions were 0.2 eV too low on average and up to 0.7 (37 faces of 16 crystals), and five elements' mean surface energies within 21% of measurement; compounds' are untested."}, "notes": ["The surface stress is rough: in our test on one face of a metal, it went from 0.8 to 1.9 N/m with the mesh and the thickness.", "The cut breaks 21.5 Zr–Sb (2.98 to 3.13 Å) and 10.8 Zr–Zr (3.49 Å) bonds per nm², for the two new faces together.", "The slab's two sides differ, so its energy and stress are their means, and any pair of numbers is in the order of the terminations.", "The slab is bare and stoichiometric. A learned potential (PET-OMat) chose its cut and starting positions, from which r²SCAN relaxed it, with its middle held. A reconstruction may have been missed, and no other thickness was tried.", "The values leave out spin–orbit coupling.", "The remaining notes are on the crystal's structure and ground state.", "A real form can lie above another if it is made at high pressure or temperature. DFT can also misrank two forms, as r²SCAN puts rutile above anatase, and hcp Co above bcc."], "values": {"mean_surface_energy_J_per_m2": 1.29, "work_function_eV": [3.85, 4.16], "mean_tensile_surface_stress_averaged_over_directions_N_per_m": 1.4, "outer_atoms_move_out_from_slab_middle_A": [{"Zr": -0.27}, {"Sb": 0.04}]}, "structure": {"cell": {"a": 5.674}, "sites": [["Zr", "4a", 0.1064, 0.1064, 0.1064], ["Sb", "4a", 0.4073, 0.4073, 0.4073]], "relaxed_in": "r²SCAN", "starting_structure": "a calculated one from the Materials Project", "slab": {"atoms": 32, "thickness_A": 13.1, "surface_cell": {"a": 8.02, "b": 8.02, "gamma": 60.0}}}, "ground_state": {"method": "r²SCAN", "program": "dft", "energy_above_hull_meV_per_atom": 9, "magnetic_order": "none"}, "notes_on_the_results": {"notes": ["Another cut of this face gives 1.32 J/m², as the mean of its two sides.", "The remaining notes are on the crystal's structure and ground state.", "The crystal lies 9 meV per atom above another structure of this formula, one from the Materials Project in space group Cmcm."]}, "run_times": {"this_property": ["The learned potential PET-OMat, first guess at the structure, which DFT may not use (8 atoms): 11 s on 4 vCPUs (AMD EPYC).", "The learned potential PET-OMat, screening and relaxations of candidate slabs, 3 runs (at most 112 atoms): from 36 s (1 face) to 2.7 min (8 faces) on 16 vCPUs (AMD EPYC), summing to 4.4 min.", "r²SCAN relaxation in a fixed cell, 3 runs (cell with vacuum): from 43 s (24 atoms, 35 k-points, 5 steps) to 4.8 min (64 atoms, 15 k-points, 7 steps) on 16 vCPUs (AMD EPYC), summing to 6.4 min.", "r²SCAN relaxation in a fixed cell (32 atoms, 25 k-points, cell with vacuum, 5 steps): 68 s on 4 vCPUs (AMD EPYC 9R45).", "r²SCAN single point, 5 runs: from 36 s (32 atoms, 49 k-points, cell with vacuum) to 2.8 min (64 atoms, 28 k-points, cell with vacuum) on 16 vCPUs, summing to 6.3 min.", "r²SCAN single point, 3 runs (8 atoms): from 59 s (1,200 k-points) to 1.8 min (980 k-points) on 4 vCPUs, summing to 4.4 min.", "Together these used 4.9 vCPU-hours.", "These runs were for 4 cuts of its faces together."]}}